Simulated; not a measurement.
{"formula": "InBO3", "space_group": "R-3c", "property": "point defect", "of": {"defect": "B vacancy"}, "method": {"name": "HSE06 supercell at one k-point, with the atoms held where r²SCAN left them after a search in PBEsol, and corrected for its size", "program": "VASP 6.6.1, with our DFT code for the band gap and the permittivities, and pydefect 0.10.1 for the correction", "known_error": "This sort of defect wasn't checked systematically, but donors' levels deeper than 0.1 eV were 0.3 eV from measured ones on average, and anion vacancies' 0.5 eV."}, "notes": ["Charges from +3 to −3 were calculated, in a supercell of 80 atoms whose images lie 9.7 Å apart. There, at one mean-value k-point, away from Γ, VASP relaxed 37 defect structures with PBEsol, and then, with r²SCAN, the best at each charge that the defect held. A relaxation stops, often at its first step in the second functional, once it is predicted to gain under 4 meV more in the first or 8 meV in the second, and that gain is counted. One that runs out of steps may have up to 50 meV left. The size correction (after Kumagai and Oba) uses a static permittivity of 9.3 to 9.5 by axis.", "The remaining notes are on the crystal's structure and ground state.", "The gap in r²SCAN is typically 20 to 30% too narrow, by our tests."], "caution": "Some of these results are doubtful; see the notes after them.", "structure": {"cell": {"a": 4.841, "c": 15.511}, "sites": [["In", "6b", 0, 0, 0], ["B", "6a", 0, 0, 0.25], ["O", "18e", 0.2844, 0, 0.25]], "relaxed_in": "r²SCAN", "starting_structure": "a measured one from the Crystallography Open Database"}, "values": {"stable_charges": null, "transition_levels": null}, "ground_state": {"method": "r²SCAN", "program": "our DFT code", "energy_above_hull_meV_per_atom": 0, "magnetic_order": "none"}, "notes_on_the_results": {"notes": ["VASP then ran HSE06 on seven of the defect's structures and on the perfect cell, with the atoms held. Those are the states that were stable in r²SCAN or might become so, and the hybrid hasn't tested any other charge. The valence-band top is the perfect cell's highest level, moved by r²SCAN's step from its k-point to the true top, and the gap of 4.7 eV is HSE06's by our DFT code.", "Its levels in HSE06 aren't settled, since not every run finished soundly.", "Counting from the valence-band top, the study from r²SCAN's energies, in the same gap, has (+2/+1) at 1.00 eV; (+1/−1) at 2.61 eV; (−1/−2) at 2.91 eV; (−2/−3) at 3.59 eV.", "These further numbers aren't settled. By HSE06's own states, at +2, +1, 0, −1, −2 and −3, (+2/+1) lies 0.93 eV above the valence-band top, (+1/−1) lies 1.94 eV below the conduction-band bottom, (−1/−2) lies 1.53 eV below the conduction-band bottom and (−2/−3) lies 1.16 eV below the conduction-band bottom."]}, "run_times": {"this_property": ["Our DFT code, r²SCAN single point (10 atoms, 108 k-points): 4 s on 4 vCPUs (AMD EPYC 9R45).", "Our DFT code, HSE06 single point (10 atoms, 4×4×4 k-mesh): 5 s on 16 vCPUs (AMD EPYC).", "Our DFT code, r²SCAN single point with band energies (10 atoms, 196 k-points, bands at 4 k-points): 6 s on 4 vCPUs (Intel Xeon 6975P-C).", "Our DFT code, r²SCAN DFPT Γ-point phonons, permittivity and Born charges with their ground state (10 atoms, 108 k-points, further k-points of its own for the field's response): 21 s on 4 vCPUs (Intel Xeon 6975P-C).", "pydefect, finite-size charge corrections, 43 runs: 2 to 4 s each on 4 vCPUs, summing to 1.7 min.", "Its runs, timed or not, include those on the perfect crystal, and the semilocal search for the defect's structures."]}}